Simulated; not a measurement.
{"formula": "WSb3(PO4)6", "space_group": "R3", "property": "relaxed structure and formation energy", "method": {"name": "r²SCAN+U (U = 3 eV on W)", "program": "dft", "known_error": "On oxides and halides with a U in our tests, it missed measured formation enthalpies by 0.03 eV per atom and volumes by 1% on average. Its competing phases and elements may have used any of our builds. Put on one zero, their energies agreed within 0.13 meV per atom in nine of ten, but about one magnetic run in fifty ended in another state."}, "notes": ["DFT took every step of the relaxation. No distortion of lower symmetry was looked for, except any that an order of spins or orbitals brings, so the crystal may be unstable against one.", "The values with spin–orbit coupling rest on a further run, with no atom moved and the spins started along c. All the others leave it out.", "The hull is built from a list of measured and predicted phases of these elements, in the same method. Most of those were relaxed by a learned potential and then loosely by DFT, which in a few left the potential's cell as it was.", "The energies of the metals with a U, and of O₂, F₂ and Cl₂, each have a shift that is fitted to measured formation enthalpies.", "A label such as Sb1 counts that element's sites, in the structure's order.", "The formation energy is relative to W's fitted energy, rhombohedral Sb, black P (measured enthalpies usually start from red P or else from white P, which lies higher) and O₂'s fitted energy.", "Our list of phases has no other structure of this formula, so none was compared.", "The relaxed crystal is itself among the listed phases, one from the Materials Project.", "The formation energy isn't corrected for spin–orbit coupling.", "r²SCAN+U can choose the wrong magnetic order, or give one to a crystal that really has none."], "caution": "Some of these results are doubtful; see the notes after them.", "structure": {"cell": {"a": 8.547, "c": 22.842}, "sites": [["W", "3a", 0, 0, 0.0037], ["Sb", "3a", 0, 0, 0.2113], ["Sb", "3a", 0, 0, 0.497], ["Sb", "3a", 0, 0, 0.7106], ["P", "9b", 0.013, 0.2836, 0.1068], ["P", "9b", 0.0391, 0.6699, 0.2692], ["O", "9b", 0.0506, 0.2092, 0.1634], ["O", "9b", 0.1017, 0.2537, 0.7672], ["O", "9b", 0.0675, 0.203, 0.0539], ["O", "9b", 0.0488, 0.8076, 0.5455], ["O", "9b", 0.1828, 0.7504, 0.3155], ["O", "9b", 0.1717, 0.7125, 0.9263], ["O", "9b", 0.1789, 0.7174, 0.6255], ["O", "9b", 0.1458, 0.4864, 0.1062]], "relaxed_in": "r²SCAN+U (U = 3 eV on W)", "before_relaxation": {"source": "a calculated one from the Materials Project", "space_group": "R3", "cell": {"a": 8.84, "c": 22.863}, "sites": [["W", "3a", 0, 0, 0], ["Sb", "3a", 0, 0, 0.2104], ["Sb", "3a", 0, 0, 0.497], ["Sb", "3a", 0, 0, 0.7148], ["P", "9b", 0.0223, 0.2932, 0.1062], ["P", "9b", 0.0391, 0.6701, 0.2705], ["O", "9b", 0.0087, 0.1895, 0.1625], ["O", "9b", 0.0133, 0.2137, 0.7705], ["O", "9b", 0.0257, 0.1875, 0.0511], ["O", "9b", 0.0464, 0.8128, 0.548], ["O", "9b", 0.1589, 0.7234, 0.3228], ["O", "9b", 0.1616, 0.686, 0.9273], ["O", "9b", 0.1682, 0.6932, 0.6204], ["O", "9b", 0.2022, 0.4617, 0.105]]}}, "values": {"formation_energy_eV_per_atom": -2.132, "energy_above_hull_meV_per_atom": 45, "band_gap_eV": 0.49, "gap_is_direct": false, "least_direct_gap_eV": 1.03, "density_g_per_cm3": 3.86, "volume_Å3_per_atom": 14.17, "magnetic_order": "ferromagnetic", "kind_of_order_is_decided_in_this_method": false, "net_moment_μB_per_formula_unit": 1.0, "band_gap_with_spin_orbit_eV": 0.47, "dimensions_of_bonding": 3, "is_polar": true, "nearest_neighbours_Å": {"P–O": 1.5, "W–O": 1.89, "Sb–O": 1.95}, "neighbours": {"W": "6 O (3 at 1.89 and 3 at 1.91 Å) [WO₆ octahedron, angles 86 to 93°]", "Sb1": "6 O at 1.95 Å [SbO₆ octahedron]", "Sb2": "6 O (3 at 2.05 and 3 at 2.19 Å) [SbO₆ octahedron, angles 83 to 98°]", "Sb3": "6 O (3 at 2.25 and 3 at 2.29 Å) [SbO₆ octahedron, angles 85 to 93°]", "P1 and P2": "4 O at 1.50 to 1.59 Å", "O1, O6 and O8": "1 P at 1.52 to 1.56 Å and 1 Sb at 1.95 to 2.05 Å (P–O–Sb 135 to 148°)", "O2, O4 and O5": "1 P at 1.50 to 1.52 Å and 1 Sb at 2.19 to 2.29 Å (P–O–Sb 134 to 140°)", "O3 and O7": "1 P at 1.57 to 1.59 Å and 1 W at 1.89 to 1.91 Å (P–O–W 147 to 159°)"}, "lowest_mixture_of_other_formulas": [{"formula": "SbP2O7", "space_group": "Pna2_1", "share_of_atoms": 0.294, "formation_energy_eV_per_atom": -2.16, "structure_is_from": "the Materials Project"}, {"formula": "Sb2P4O13", "space_group": "C2/c", "share_of_atoms": 0.279, "formation_energy_eV_per_atom": -2.192, "structure_is_by_analogy": true}, {"formula": "W2O3(PO4)2", "space_group": "Pnma", "share_of_atoms": 0.221, "formation_energy_eV_per_atom": -2.304, "structure_is_from": "the Materials Project"}, {"formula": "SbO(PO4)", "space_group": "C2/c", "share_of_atoms": 0.206, "formation_energy_eV_per_atom": -2.045, "structure_is_from": "the Materials Project"}], "energy_above_that_mixture_meV_per_atom": 45, "lower_form_from_a_second_start": {"space_group": "P1", "cell": {"a": 8.421, "b": 8.451, "c": 8.998, "alpha": 62.16, "beta": 62.17, "gamma": 60.31}, "sites": [["W", "1a", 0, 0, 0], ["Sb", "1a", 0.2839, 0.2957, 0.131], ["Sb", "1a", 0.4996, 0.5047, 0.4877], ["Sb", "1a", 0.7766, 0.8027, 0.6284], ["P", "1a", 0.0996, 0.4096, 0.7962], ["P", "1a", 0.1783, 0.8792, 0.3077], ["P", "1a", 0.3924, 0.689, 0.8034], ["P", "1a", 0.625, 0.1846, 0.3118], ["P", "1a", 0.6744, 0.116, 0.8088], ["P", "1a", 0.8713, 0.6339, 0.3197], ["O", "1a", 0.0346, 0.7979, 0.4763], ["O", "1a", 0.0672, 0.4942, 0.3232], ["O", "1a", 0.1017, 0.2017, 0.8551], ["O", "1a", 0.1084, 0.4495, 0.9363], ["O", "1a", 0.1411, 0.0792, 0.2877], ["O", "1a", 0.1737, 0.8639, 0.1446], ["O", "1a", 0.1853, 0.8328, 0.8492], ["O", "1a", 0.2718, 0.4236, 0.6251], ["O", "1a", 0.3789, 0.7428, 0.3271], ["O", "1a", 0.4171, 0.6663, 0.6314], ["O", "1a", 0.4357, 0.4998, 0.9438], ["O", "1a", 0.4813, 0.1261, 0.948], ["O", "1a", 0.49, 0.1439, 0.2809], ["O", "1a", 0.5212, 0.7914, 0.7718], ["O", "1a", 0.5464, 0.3911, 0.3171], ["O", "1a", 0.6521, 0.0619, 0.4958], ["O", "1a", 0.659, 0.2831, 0.6342], ["O", "1a", 0.7395, 0.5531, 0.324], ["O", "1a", 0.757, 0.7129, 0.4776], ["O", "1a", 0.7739, 0.919, 0.7731], ["O", "1a", 0.8133, 0.1263, 0.8657], ["O", "1a", 0.8216, 0.1509, 0.1694], ["O", "1a", 0.8792, 0.8119, 0.1496], ["O", "1a", 0.9048, 0.5388, 0.7566]]}}, "notes_on_the_results": {"notes": ["Another state ties with parallel spins, which are shown by convention.", "The crystal's relaxation moved far from the starting structure.", "Through its 6 O, W shares corners with 6 P. Through its 6 O, each Sb shares corners with 6 P. Through its 4 O, each P shares corners with 1 W and 3 Sb.", "Started from a learned potential's guess instead, DFT relaxes the crystal into another form, with space group P1 and 13.77 Å³ per atom, which is 23 meV per atom lower, and which the energy above the hull doesn't count. That form is ferromagnetic, with moments of up to 0.45 μB within atomic spheres.", "Neighbours in that form: W has 6 O at 1.92 to 2.00 Å [WO₆ octahedron, angles 87 to 95°]. Sb1 has 6 O at 2.19 to 2.42 Å [SbO₆ octahedron, uneven bonds, angles 83 to 96°]. Sb2 has 6 O at 1.95 to 1.99 Å [SbO₆ octahedron, angles 84 to 100°]. Sb3 has 6 O at 1.93 to 1.96 Å [SbO₆ octahedron, angles 85 to 95°]. P1, P2, P3, P4, P5 and P6 have 4 O at 1.48 to 1.57 Å. O1, O8, O9, O10, O14, O15, O16, O17, O18, O19, O20 and O24 have 1 P at 1.54 to 1.56 Å and 1 Sb at 1.93 to 1.99 Å (P–O–Sb 135 to 153°). O2, O4, O5, O11, O12 and O13 have 1 P at 1.48 to 1.51 Å and 1 Sb at 2.19 to 2.42 Å (P–O–Sb 126 to 139°). O3, O6, O7, O21, O22 and O23 have 1 P at 1.53 to 1.57 Å and 1 W at 1.92 to 2.00 Å (P–O–W 136 to 154°).", "The other values and the later notes are of the crystal, and not of that form.", "The magnetic order is undecided, since the lowest states are too close to rank with confidence. The spins lie 8.5 Å or more apart and hardly couple, so they would be paramagnetic at all but the lowest temperatures.", "The gap depends on the order: in r²SCAN+U and on the same k-points, another state, with opposed spins and no net moment, has a gap that is 0.07 eV wider.", "Occupations of the d shells' natural orbitals, out of 1 for each spin, with U = 3 eV on W: W, majority 0.38 × 2, 0.35, 0.33 × 2 and minority 0.37 × 2, 0.33, 0.32 × 2.", "The band gap runs from the top of the valence bands at the zone-boundary point k = (0.5, 0, 0.5) in the majority spin to the bottom of the conduction bands at the zone-boundary point k = (0, 0, 1.5) in the other. The least direct gap within one spin lies at the zone-boundary point k = (0.5, 0, 0.5). Here k is in the reciprocal axes of the conventional cell.", "Where a spin is spread over several atoms, as here, the gap in r²SCAN+U was mostly from a tenth to nearly all of HSE06's in our tests."]}, "run_times": {"relaxation_and_ground_state": ["The learned potential PET-MAD, first guess at the structure, which DFT may not use (34 atoms): 20 s on 4 vCPUs (AMD EPYC).", "r²SCAN+U single point (34 atoms, 25 k-points, spin-polarised): 23 s on 16 vCPUs (AMD EPYC).", "r²SCAN+U search for the lowest filling of the orbitals, 3 runs (34 atoms, spin-polarised, light settings): from 62 s (8 k-points) to 9.2 min (9 k-points) on 4 vCPUs (AMD EPYC), summing to 16 min.", "r²SCAN+U single point, 37 runs: from 9 s (34 atoms, 50 k-points, light settings) to 3.1 min (68 atoms, 40 k-points, spin-polarised) on 16 vCPUs, summing to 24 min.", "r²SCAN+U relaxation, 4 runs (34 atoms, spin-polarised): from 38 s (50 k-points, 6 steps) to 4.2 min (3×3×3 k-mesh, 21 steps) on 16 vCPUs (AMD EPYC), summing to 8.7 min.", "r²SCAN+U single point with band energies, 4 runs (34 atoms, spin-polarised): from 19 s (3×3×3 k-mesh, bands at 15 k-points) to 89 s (108 k-points, bands at 71 k-points) on 16 vCPUs (AMD EPYC), summing to 3.2 min.", "r²SCAN+U+SOC single point with band energies (34 atoms, 3×3×3 k-mesh, bands at 15 k-points): 42 s on 16 vCPUs (AMD EPYC).", "Together these used 11 vCPU-hours."]}}